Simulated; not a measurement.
{"formula": "Ta4AlC3", "space_group": "P6_3/mmc", "property": "a first look at the mean thermal expansion and, from orthorhombic up, each axis's", "method": {"name": "quasi-harmonic phonons in a learned potential, starting from the crystal as relaxed in r²SCAN", "program": "the learned potential PET-MAD", "settings": {"potential": "PET-MAD"}, "run_in": "PET-MAD", "by_quantity": ["Grüneisen parameter: PET-MAD, quasi-harmonic to first order, on a structure that the potential relaxed and DFT didn't, at 300 K", "heat capacity: PET-MAD, quasi-harmonic to first order, at constant pressure, on a structure that the potential relaxed and DFT didn't, at 300 K", "linear thermal expansion: PET-MAD, quasi-harmonic to first order, on a structure that the potential relaxed and DFT didn't, at 300 K; a mean over directions"], "in_general": "The potential, not DFT, relaxes the crystal, whose phonons are calculated with it pulled and pushed. Grüneisen's relation gives the expansion, at the volume of 0 K. A potential's phonons can change erratically with strain. Which axis expands most is often wrong. The potential gives the forces and stresses. Our own scripts relax the crystal and take its compliance and force constants by finite differences, phonopy interpolates those, and the scripts sum over the modes.", "caveats": ["This first-order formula was chosen here over the full quasi-harmonic one because it matched measured expansions better, and this crystal may have been among those compared.", "Two forms have this group. This is α, of the Ti₄AlN₃ type, and β is calculated apart."]}, "notes": ["Thermal expansion, quasi-harmonic to first order, in the learned potential PET-MAD, which learned r²SCAN. The potential itself relaxed the crystal, to 12.67 Å³ per atom, and every value here is for that structure, which DFT didn't relax. The phonons are on a dense mesh, with the crystal pulled and pushed a little. The axes are those of its cell in P6_3/mmc, with a = 3.12 and c = 24.00 Å. The values along them are very unsure: the length of our pulls alone can part two equivalent directions by 10 × 10⁻⁶/K, as it did when hcp Zr was treated as orthorhombic. It leaves out electrons, spins, defects, melting and other changes of phase, and any anharmonicity beyond the modes' shift with strain."], "caution": "Some of these results are doubtful; see the notes after them.", "values": {"mean_linear_thermal_expansion_at_300_K_by_a_learned_potential_in_10⁻⁶/K": 10.0, "mean_linear_thermal_expansion_from_300_to_1000_K_by_a_learned_potential_in_10⁻⁶/K": null, "mean_Grüneisen_parameter_at_300_K_by_a_learned_potential": 1.89, "thermal_pressure_coefficient_at_300_K_by_a_learned_potential_in_MPa/K": 4.88, "Reuss_bulk_modulus_at_300_K_by_a_learned_potential_in_GPa": null, "heat_capacity_at_constant_pressure_at_300_K_by_a_learned_potential_in_J/(K·mol_of_atoms)": 20.2, "thermal_expansion_along_a_at_300_K_by_a_learned_potential_in_10⁻⁶/K": 0.2, "thermal_expansion_along_b_at_300_K_by_a_learned_potential_in_10⁻⁶/K": 0.2, "thermal_expansion_along_c_at_300_K_by_a_learned_potential_in_10⁻⁶/K": 29.7}, "structure": {"cell": {"a": 3.125, "c": 24.168}, "sites": [["Ta", "4e", 0, 0, 0.1574], ["Ta", "4f", "1/3", "2/3", 0.0553], ["Al", "2c", "1/3", "2/3", 0.25], ["C", "2a", 0, 0, 0], ["C", "4f", "1/3", "2/3", 0.6079]], "relaxed_in": "r²SCAN", "starting_structure": "a measured one from the Crystallography Open Database"}, "notes_on_the_results": {"notes": ["At 300 K the mean linear coefficient is 10.0 × 10⁻⁶/K: 0.2 across c and 29.7 along c. The mean coefficient is 6.0 at 100 K, 8.7 at 200 K, 10.7 at 400 K and 11.1 at 500 K. By 700 K its length along an axis has changed by over 1.7%, beyond which this first-order theory isn't trusted. At face value, and if the crystal stays solid, it gives an average of 11.3 from 300 to 1000 K, which isn't counted as a result. The modes and the stiffness are kept as at 0 K, so a real crystal's coefficient usually rises further when hot.", "At 300 K the coefficient is the mean Grüneisen parameter, 1.89, times the heat capacity, 2.59 J/(K cm³), over three times the bulk modulus, 162.2 GPa by Reuss's bound, all at the volume that zero-point motion gives at 0 K. The first two multiply to the thermal pressure coefficient, by which the pressure rises at fixed volume: 4.88 MPa/K.", "The lowest third of the modes, at 103 cm⁻¹ on average and with 96% of their kinetic energy on Ta, have a Grüneisen parameter of 1.74, and add 3.8 × 10⁻⁶/K to the mean coefficient. For the middle third (228 cm⁻¹, 52% on Ta) those are 2.39 and 4.7, and for the highest (601 cm⁻¹, 98% on C) 1.29 and 1.5.", "If the cell were held, the thermal pressure would grow by 3.59 across c and 6.28 along c, in MPa/K. The compliances that turn that into strain, at the volume of 0 K, are S₁₁ + S₁₂ = 3.67, S₁₃ = −2.06 and S₃₃ = 7.09 per TPa.", "Zero-point motion changes the static crystal's volume by +0.66%, and warming to 300 K by a further +0.59%. The bulk modulus, 182.9 GPa in the static crystal, changes far more steeply with that than a crystal's usually does. So the 130.3 GPa that it comes to when warm isn't counted as a result, and the coefficients, which are divided by it, are less sure. The heat capacity at 300 K is 19.9 J/(K·mol of atoms) at constant volume, and 20.2 at constant pressure."], "on_the_method": {"caveats": ["The phonons are on a dense mesh, with the crystal pulled and pushed a little. The axes are those of its cell in P6_3/mmc, with a = 3.12 and c = 24.00 Å. The values along them are very unsure: the length of our pulls alone can part two equivalent directions by 10 × 10⁻⁶/K, as it did when hcp Zr was treated as orthorhombic. It leaves out electrons, spins, defects, melting and other changes of phase, and any anharmonicity beyond the modes' shift with strain."]}}, "run_times": {"this_calculation": ["The learned potential PET-MAD, relaxation (16 atoms): 13 s on 4 vCPUs (Intel Xeon).", "The learned potential PET-MAD, relaxation, and quasi-harmonic phonons in supercells (16-atom unit cell): 5.4 min on 4 vCPUs (Intel Xeon).", "Together these used 23 vCPU-minutes."]}}